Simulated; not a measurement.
{"formula": "Rb2LiFeF6", "space_group": "Fm-3m", "property": "phonon spectrum", "method": {"name": "harmonic phonons by finite displacements in r²SCAN+U", "program": "The DFT code for the forces and phonopy 4.13 for the interpolation, with our own scripts for the force constants and sums", "known_error": "In our tests of r²SCAN on magnetic insulators, mostly with a U, the highest optical frequency at Γ, without any longitudinal shift, was typically 1% from the measured one and at worst 35% (17 crystals), and the entropy, which lacks the spins' part, up to 22% too low (4)."}, "notes": ["The force constants are from frozen waves at 4 distinct wavevectors, on a superlattice that is at least 11 Å across.", "Its magnetic state has less symmetry than its space group, as has any distortion that comes with it, which can split modes, and where it makes two kinds of one named point, the softer is listed.", "The LO–TO splitting is from Born charges and ε∞ found by perturbation theory with PBEsol+U, on the crystal as relaxed in PBEsol+U, with a U of 3.5 eV on Fe, so the longitudinal modes and the highest frequency are less sure than the rest.", "The optical frequencies at Γ are without the shift of the longitudinal modes.", "The sums over the modes are given whether or not the crystal survives to each temperature, and leave out anharmonicity, thermal expansion and the spins' part.", "An instability between the calculated wavevectors could be missed, as could a weak one to a uniform strain.", "The Debye temperature is that of a Debye spectrum with the same mean frequency, and can lie far from the usual one, which rests on the sound waves.", "The dispersion's lines are in the reciprocal axes of the conventional cell, and run from Γ up to the wave that doubles the primitive cell. A point with * is interpolated, which is least sure for the lowest branches, and can make a real mode imaginary. At ζ = 0 the longitudinal modes have their shift for that direction. The moments make some equivalent directions unlike. Each line is only one of those, and its indices don't say which.", "The remaining notes are on the crystal's structure and ground state.", "In our tests on five chlorides and bromides, the gap in r²SCAN with a U was up to 1.5 eV too narrow. We have tested no fluoride, whose gap may be several eV too narrow.", "r²SCAN+U can choose the wrong magnetic order, or give one to a crystal that really has none."], "values": {"has_imaginary_modes": false, "highest_frequency_cm-1": 514, "optical_frequencies_at_gamma_cm-1": [108, 108, 108, 134, 134, 134, 136, 136, 136, 198, 198, 198, 206, 206, 206, 270, 270, 270, 273, 273, 274, 320, 320, 447, 447, 447, 500], "highest_longitudinal_frequency_at_gamma_cm-1": 506, "frequencies_at_zone_boundary_cm-1": {"L": [62, 62, 84, 84, 101, 104, 134, 134, 149, 154, 154, 154, 186, 207, 207, 213, 213, 233, 261, 261, 266, 266, 304, 349, 368, 368, 411, 411, 490, 514], "X": [68, 68, 93, 93, 97, 121, 126, 134, 134, 140, 179, 179, 179, 179, 196, 207, 229, 229, 250, 250, 275, 275, 295, 310, 320, 404, 450, 450, 478, 487]}, "dispersion_cm-1": {"(ζ, 0, 0)": {"ζ = 0": [0, 0, 0, 108, 108, 108, 135, 135, 136, 136, 136, 151, 198, 198, 198, 206, 206, 252, 270, 270, 273, 273, 274, 320, 320, 354, 447, 447, 500, 506], "ζ = 1/2*": [57, 57, 77, 93, 93, 103, 135, 135, 138, 143, 152, 152, 198, 198, 203, 216, 216, 234, 262, 262, 275, 275, 284, 320, 320, 372, 449, 449, 486, 501], "ζ = 1": [68, 68, 93, 93, 97, 121, 126, 134, 134, 140, 179, 179, 179, 179, 196, 207, 229, 229, 250, 250, 275, 275, 295, 310, 320, 404, 450, 450, 478, 487]}, "(ζ, ζ, 0)": {"ζ = 0": [0, 0, 0, 108, 108, 108, 135, 135, 136, 136, 136, 151, 198, 198, 198, 206, 206, 252, 270, 270, 273, 273, 274, 320, 320, 354, 447, 447, 500, 506], "ζ = 1/2*": [43, 72, 85, 98, 101, 109, 130, 135, 137, 153, 154, 156, 188, 205, 208, 210, 211, 241, 261, 263, 264, 274, 297, 316, 361, 368, 411, 455, 488, 500], "ζ = 1": [68, 68, 93, 93, 97, 121, 126, 134, 134, 140, 179, 179, 179, 179, 196, 207, 229, 229, 250, 250, 275, 275, 295, 310, 320, 404, 450, 450, 478, 487]}, "(ζ, ζ, ζ)": {"ζ = 0": [0, 0, 0, 108, 108, 108, 135, 135, 136, 136, 136, 151, 198, 198, 198, 206, 206, 252, 270, 270, 273, 273, 274, 320, 320, 354, 447, 447, 500, 506], "ζ = 1/4*": [37, 37, 80, 100, 100, 103, 132, 132, 144, 144, 147, 147, 193, 205, 206, 206, 207, 244, 264, 264, 271, 271, 288, 341, 341, 352, 433, 433, 493, 512], "ζ = 1/2": [62, 62, 84, 84, 101, 104, 134, 134, 149, 154, 154, 154, 186, 207, 207, 213, 213, 233, 261, 261, 266, 266, 304, 349, 368, 368, 411, 411, 490, 514]}}, "density_of_states": {"bin_width_cm-1": 40, "percent_of_modes": [1, 6, 13, 18, 8, 14, 14, 5, 5, 3, 3, 4, 6]}, "mean_frequency_cm-1": 229, "mean_frequency_by_element_cm-1": {"Rb": 103, "Li": 235, "Fe": 277, "F": 263}, "debye_temperature_of_the_mean_frequency_K": 440, "widest_gap_cm-1": 7, "branch_groups": [{"branches": 26, "range_cm-1": [0, 404], "kinetic_energy_percent": {"F": 59, "Rb": 23, "Li": 11}}, {"branches": 4, "range_cm-1": [411, 514], "kinetic_energy_percent": {"F": 68, "Fe": 27}}], "zero_point_energy_meV_per_atom": 42.7, "vibrational_free_energy_meV_per_atom": {"50 K": 42, "100 K": 40, "200 K": 25, "298 K": 1, "600 K": -115, "1000 K": -326}, "vibrational_entropy_J_per_K_mol_atoms": {"50 K": 2.4, "100 K": 8.3, "200 K": 19.5, "298 K": 27.9, "600 K": 44.2, "1000 K": 56.7}, "isochoric_heat_capacity_J_per_K_mol_atoms": {"50 K": 5.1, "100 K": 12.4, "200 K": 19.5, "298 K": 22.1, "600 K": 24.2, "1000 K": 24.7}, "isochoric_specific_heat_at_298_K_J_per_g_K": 0.636, "mean_on_site_force_constant_N_per_m": {"Rb": 61, "Li": 26, "Fe": 327, "F": 92}, "rms_displacement_along_one_axis_at_298_K_Å": {"Rb": 0.111, "Li": 0.187, "Fe": 0.091, "F": 0.117}, "rms_displacement_along_one_axis_at_0_K_Å": {"Rb": 0.047, "Li": 0.11, "Fe": 0.042, "F": 0.065}}, "structure": {"cell": {"a": 8.202}, "sites": [["Rb", "8c", 0.25, 0.25, 0.25], ["Li", "4a", 0, 0, 0], ["Fe", "4b", 0.5, 0.5, 0.5], ["F", "24e", 0.2614, 0, 0]], "relaxed_in": "r²SCAN+U (U = 2.5 eV on Fe)", "starting_structure": "a calculated one from the Materials Cloud three-dimensional crystals database, as copied in the data set Massive Atomic Diversity"}, "ground_state": {"method": "r²SCAN+U", "program": "dft", "energy_above_hull_meV_per_atom": 0, "magnetic_order": "antiferromagnetic"}, "notes_on_the_results": {"notes": ["The zone's boundary is listed only where a wave doubles the cell. The softest mode there has 51% of its kinetic energy on Rb, 31% on F and 18% on Fe, and moves the atoms mostly across the wavevector.", "The forces are those of its calculated antiferromagnetic order at 0 K."]}, "run_times": {"this_property": ["r²SCAN+U single point (20 atoms, 32 k-points, spin-polarised): 19 s on 4 vCPUs (AMD EPYC).", "r²SCAN+U single point, 29 runs (spin-polarised): from 6 s (20 atoms, 32 k-points) to 20 s (40 atoms, 16 k-points) on 16 vCPUs (AMD EPYC), summing to 5.9 min.", "PBEsol+U single point, 2 runs (20 atoms, spin-polarised): 11 s (36 k-points) and 19 s (150 k-points) on 4 vCPUs (AMD EPYC).", "PBEsol+U relaxation (20 atoms, 36 k-points, spin-polarised, 5 steps): 18 s on 4 vCPUs (AMD EPYC).", "PBEsol+U single point with band energies, 2 runs (20 atoms, 150 k-points, spin-polarised): 9 s (bands at 23 k-points) and 18 s (bands at 65 k-points) on 16 vCPUs (AMD EPYC).", "PBEsol+U DFPT permittivity and Born charges with their ground state (20 atoms, 36 k-points, further k-points of its own for the field's response, spin-polarised): 17 s on 16 vCPUs (AMD EPYC).", "phonopy, phonon spectrum and thermal properties from given force constants (10 atoms): 3 s on 4 vCPUs (AMD EPYC).", "phonopy, phonon density of states from given force constants (10 atoms): 2 s on 4 vCPUs (AMD EPYC).", "phonopy, phonon dispersion from given force constants (10 atoms): 2 s on 4 vCPUs (AMD EPYC).", "Together these used 1.9 vCPU-hours."]}}